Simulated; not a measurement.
{"step": "Ti(N(CH3)2)2Cl2* + SiCl3* → Ti(N(CH3)2)2Cl* + SiCl4*", "face": "Ti₅Si₃(0001)", "about": "Part of a network of reactions for the thermal atomic layer deposition of Ti5Si3 on itself. The slab was cut from the crystal at rev-vdW-DF2's lattice (a = 7.444, c = 5.105 Å), and is 7.7 Å thick, with its lowest 53% of atoms held and Si and Ti outermost. In rev-vdW-DF2 it had the lowest surface energy of 13 endings of 3 low-index faces that aren't polar, each in its smallest cell, at chemical potentials midway between those of the film's equilibria with its two neighbouring solids. It's a magnet in rev-vdW-DF2, with up to 0.3 μB on an atom, and the learned potentials that proposed its structures take no spin. In rev-vdW-DF2's tests of this slab with Cl, CO and an adatom, a finer k-mesh than the energies' moved an energy of adsorption by up to 0.005 eV (0.2%), and more held layers by 0.08 eV (3.8%), where the percentages are of those energies' mean size. The moments lie in the slab's held underside, and the calculated crystal has none. They vary by a few μB a cell with the method and the k-mesh, at little cost in energy. r²SCAN+rVV10 would make the clean slab a stronger magnet, and 10 meV an atom lower than without spin, but that state isn't used.", "method": "Plane-wave PAW DFT in our DFT code. rev-vdW-DF2 made the structures and vibrations, from starts that learned potentials proposed, and r²SCAN+rVV10, optB88-vdW and RPBE are single points on those structures. optB88-vdW is close kin to rev-vdW-DF2, so their agreement shows little, and RPBE has no dispersion, so it binds large fragments too weakly. A star marks what is adsorbed. Each fragment is alone in its cell on a clean face, where a film that grows is crowded and rough. Energies are electronic, with no zero-point energy unless they say so. The slab is Ti54Si36, with its lowest 48 atoms held, in a cell of 1.44 nm² by 25 Å, with a dipole correction. Its k-mesh is 2×2 shifted for structures and 2×2 shifted for energies, which are extrapolated from a Gaussian smearing of 0.2 eV. Each energy had a search for lower electronic states. rev-vdW-DF2's also tested for a magnet, and the other methods have spin only where it found one. Wavenumbers are with the slab held still, so by the reduced mass the stretch of a bond to one of its atoms is too low, by up to about half where that atom is much the lighter. Reactants and products are each at their lowest found, and apart, from runs that aren't among those timed here. For a metal complex that any cycle doses, a whole silane, H2, O2, O3 and N2O, that is only among the forms in which it lands from the gas. Atoms count as bonded within 1.22 times the sum of their covalent radii plus 0.1 Å, and hollows of different stacking aren't told apart.", "search": "The learned potential PET-MAD began 18 scans and 40 guesses with the bonds half made, and refined the lowest, which it also tried at 24 other places. Another learned potential climbed from 32 copies of the lowest tops. DFT tried 3 of the lowest paths, and a lower one may exist. Moves between sites and conformers are taken to be faster than the step. One calculator jumped between all these structures, which is the likely cause of any warning on its trajectory's energy.", "known_errors": ["Against 15 barriers of small molecules on Ru, Rh, Ir and NiAl, derived from measurements (three are those of functionals that match molecular beams, one of them RPBE), the mean absolute error was 0.41 eV (46% of the mean size) in rev-vdW-DF2, 0.50 (55%) in r²SCAN+rVV10, 0.35 (39%) in optB88-vdW and 0.16 (18%) in RPBE. On average rev-vdW-DF2 put the 7 from the gas 0.56 eV (77%) too low, the 5 splittings on the surface 0.29 eV (31%) too low and the 3 recombinations 0.28 eV (22%) too high. In rev-vdW-DF2, 29 differences between them of over 0.2 eV (0.87 on average) were 58% off, and 86% had the right sign. So rev-vdW-DF2 missed our pass mark (0.2 eV and 25%, with differences under 50% off and 85% right in sign). RPBE met it. Trends between faces are barely tested. No measured case had a halogen, a precursor or a large ligand, or was on Mo or a silicide.", "In all 26 whole reactions that were checked against tabulated enthalpies (of metal halides, carbonyls and RuO₄), all four methods put the way from the gaseous precursor to the film too far uphill, by a mean 1.6 to 1.9 eV a molecule (47% to 57% of the mean size). Their spread doesn't show this error, and how it's shared among the steps is unknown.", "A random 162 steps were searched again on PET-MAD alone, about three times as hard and from another seed. In rev-vdW-DF2 its top was over 0.1 eV lower (about 14% of a typical barrier) in 24, and that much higher in 11. Only 10 of the lower ones were converged saddles that lead to the products, and those were at most 0.5 eV lower.", "As a test of the program alone, VASP made r²SCAN+rVV10 single points on the same structures for 1099 steps of smaller fragments without spin. Its barriers differed from our DFT code's by a mean 0.004 eV (0.6% of their mean size), and by at most 0.03."], "outcome": "The top is a saddle that was converged on DFT's forces, with a negative curvature along its mode. DFT relaxations from its two sides gave the structures before and after it. Those could stop at 0.05 eV/Å, so either may be a shelf and no true minimum.", "top_above_the_reactants_eV": {"rev-vdW-DF2": 1.74, "r²SCAN+rVV10": 1.97, "optB88-vdW": 1.79, "RPBE": 2.07, "range": "0.33 eV, 17% of their mean size (0.23 eV without RPBE)"}, "reaction_energy_eV": {"rev-vdW-DF2": 1.07, "r²SCAN+rVV10": 1.27, "optB88-vdW": 1.11, "RPBE": 0.94, "range": "0.33 eV, 30% of their mean size (0.20 eV without RPBE)", "signs": "agree"}, "rates": {"about": "By transition-state theory, at kT/h over the highest in free energy of the top and the two sides, with no tunnelling, diffusion or count of equivalent paths. Where two fragments meet, a constant is per site, and is to be multiplied by both coverages. The adsorbate's atoms vibrate harmonically on a rigid slab, with imaginary modes and those under 50 cm⁻¹ raised to that, which understates the entropy of what is loosely bound.", "°C": [200, 300, 400], "forward": {"rev-vdW-DF2_zero_point_change_to_the_top_eV": -0.1, "rev-vdW-DF2_prefactor_over_the_top_at_300_°C_per_s": "2.8e+12", "log10_rate_constant_per_s": {"rev-vdW-DF2": [-5.1, -2.0, 0.2], "r²SCAN+rVV10": [-7.5, -4.0, -1.5], "optB88-vdW": [-5.6, -2.4, -0.2], "RPBE": [-8.6, -4.9, -2.3], "range": [3.5, 2.9, 2.5], "range_without_RPBE": [2.4, 2.0, 1.7]}}, "backward": {"rev-vdW-DF2_zero_point_change_to_the_top_eV": -0.04, "rev-vdW-DF2_prefactor_over_the_top_at_300_°C_per_s": "3.9e+11", "log10_rate_constant_per_s": {"rev-vdW-DF2": [5.0, 6.1, 6.9], "r²SCAN+rVV10": [4.6, 5.8, 6.6], "optB88-vdW": [4.8, 6.0, 6.8], "RPBE": [0.0, 2.0, 3.4], "range": [5.0, 4.1, 3.5], "range_without_RPBE": [0.4, 0.3, 0.3]}}}, "in_rev-vdW-DF2": {"apart": {"Ti(N(CH3)2)2Cl2*": "Ti to 3 Ti; N to 1 Ti (×2); Cl to 1 Ti", "SiCl3*": "Cl to 1 Ti (×3); Si to 3 Ti", "Ti(N(CH3)2)2Cl*": "Ti to 3 Si and 4 Ti; N to 1 Ti (×2); Cl to 1 Ti", "SiCl4*": "Cl to 1 Ti (×3); Si to 3 Ti"}, "along_the_path": {"before": {"eV_against_the_top_on_the_structures_mesh": -0.33, "parting_Ti1–Cl20_Å": 2.41, "forming_Cl20–Si23_Å": 3.21, "bonded": "Ti to 2 Si and 3 Ti; C to 1 Ti; H to 1 Ti; N to 1 Ti (×2); Cl to 1 Ti (×3); Si to 3 Ti"}, "top": {"eV_against_the_top_on_the_structures_mesh": 0.0, "parting_Ti1–Cl20_Å": 3.61, "forming_Cl20–Si23_Å": 2.74, "bonded": "Ti to 2 Si and 3 Ti; C to 1 Ti; H to 2 Ti; N to 1 Ti (×2); Cl to 1 Ti (×3); Si to 3 Ti"}, "after": {"eV_against_the_top_on_the_structures_mesh": -0.11, "parting_Ti1–Cl20_Å": 3.9, "forming_Cl20–Si23_Å": 2.21, "bonded": "Ti to 3 Si and 3 Ti; C to 1 Ti; H to 2 Ti; N to 1 Ti (×2); Cl to 1 Ti (×3); Si to 3 Ti"}}, "at_the_top": {"bonds_to_the_slab_Å": {"Ti1–Si(s)": [2.67, 2.94], "Ti1–Ti(s)": [2.91, 3.06, 3.12], "C2–Ti(s)": [2.48], "H5–Ti(s)": [2.04, 2.14], "N6–Ti(s)": [2.12], "N15–Ti(s)": [2.11], "Cl20–Ti(s)": [2.35], "Cl22–Ti(s)": [2.47], "Si23–Ti(s)": [2.72, 2.83, 2.98], "Cl24–Ti(s)": [2.54]}, "own_bonds_Å": {"C2–H5": 1.24, "Ti1–N6": 2.16, "C2–N6": 1.43, "N6–C7": 1.49, "Ti1–N15": 2.13, "C11–N15": 1.49, "N15–C16": 1.48, "Ti1–Cl21": 2.28, "Cl22–Si23": 2.29, "Si23–Cl24": 2.21, "Si23–Cl25": 2.09}, "bader_charge_e": -1.51, "bader_charges_e": {"Ti1": 1.6, "C2": 0.28, "N6": -1.14, "C7": 0.29, "C11": 0.27, "N15": -1.16, "C16": 0.28, "Cl20": -0.6, "Cl21": -0.58, "Cl22": -0.68, "Si23": 1.36, "Cl24": -0.72, "Cl25": -0.7}, "work_function_eV": {"clean": 4.54, "with_it": 4.58}, "d_band_centre_of_the_bonded_atoms_when_clean_eV": 0.99, "moment_of_the_cell_μB": {"clean": 1.9, "with_it": 2.43}, "largest_move_of_a_slab_atom_Å": 0.28, "wavenumbers_cm-1": "24i 50 66 76 78 83 84 92 103 115 132 137 150 160 164 165 172 202 210 217 224 234 245 247 254 264 265 284 293 299 333 356 369 407 421 487 494 498 587 861 871 990 1015 1051 1055 1069 1095 1103 1105 1157 1182 1308 1330 1369 1377 1393 1398 1417 1420 1423 1431 1434 1437 1671 2862 2879 2890 2917 2944 2952 2968 2988 3001 3009 3035", "structure_Å": "Ti1 0.00 0.00 1.66; C2 1.54 -2.80 1.99; H3 2.44 -2.17 2.15; H4 1.57 -3.66 2.68; H5 1.74 -3.39 0.93; N6 0.29 -2.11 2.01; C7 -0.68 -2.77 2.92; H8 -0.40 -2.59 3.96; H9 -1.69 -2.36 2.75; H10 -0.71 -3.86 2.71; C11 1.04 2.65 2.88; H12 1.77 3.47 2.79; H13 0.95 2.37 3.94; H14 0.05 3.02 2.55; N15 1.48 1.48 2.07; C16 2.62 0.86 2.79; H17 3.38 1.63 3.01; H18 2.27 0.43 3.75; H19 3.09 0.09 2.18; Cl20 -2.85 2.13 2.21; Cl21 -0.62 0.16 3.84; Cl22 -5.27 -2.13 2.32; Si23 -4.65 0.07 2.13; Cl24 -6.52 1.20 2.47; Cl25 -4.02 -0.01 4.13; Ti(s) -0.44 0.23 -1.21; Ti(s) 1.73 2.04 0.06; Ti(s) 0.18 -2.53 -0.06; Si(s) 1.77 -0.53 -0.27; Si(s) -2.16 -1.18 0.06; Ti(s) 3.35 -2.54 -0.20; Ti(s) -3.09 1.21 0.06; Ti(s) -4.70 -1.59 -0.02; Ti(s) -6.32 1.18 -0.07"}}, "notes": ["Past the top further bonds part, to give Ti(N(CH3)2)2Cl* + SiCl3* + Cl*, so the path doesn't end at the equation's products, and any backward rate follows only from detailed balance."], "doubts": ["Some of these results are doubtful; see the notes after them."], "notes_on_the_results": {"doubts": ["Ti(N(CH3)2)2Cl2* has no spin in r²SCAN+rVV10, which would make the slab a stronger magnet. Its energy includes rev-vdW-DF2's change with spin less the clean slab's, of 0.00 eV.", "SiCl3* has no spin in r²SCAN+rVV10, which would make the slab a stronger magnet. Its energy includes rev-vdW-DF2's change with spin less the clean slab's, of -0.01 eV.", "SiCl3* had the program's warning on its electronic state: unconfirmed state.", "Ti(N(CH3)2)2Cl* has no spin in r²SCAN+rVV10, which would make the slab a stronger magnet. Its energy includes rev-vdW-DF2's change with spin less the clean slab's, of -0.04 eV.", "Ti(N(CH3)2)2Cl* had the program's warning on its electronic state: unconfirmed state.", "SiCl4* has no spin in r²SCAN+rVV10, which would make the slab a stronger magnet. Its energy includes rev-vdW-DF2's change with spin less the clean slab's, of -0.02 eV.", "SiCl4* had the program's warning on its electronic state: unconfirmed state.", "The top has no spin in r²SCAN+rVV10, which would make the slab a stronger magnet. Its energy includes rev-vdW-DF2's change with spin less the clean slab's, of -0.04 eV.", "The top had the program's warning on its electronic state: unconfirmed state."]}, "run_times": ["a search for a fragment's poses with the learned potential PET-MAD (111 atoms): 1,988 s on 16 vCPUs (AMD EPYC).", "a search for a step's saddles with the learned potential PET-MAD (115 atoms): 3,325 s on 16 vCPUs (AMD EPYC).", "rev-vdW-DF2 search for a saddle and its ends in our DFT code, with the learned potential PET-MAD choosing the steps, 2 runs (115 atoms): 1,309 to 3,583 s each on 16 vCPUs (AMD EPYC, Intel Xeon).", "rev-vdW-DF2 relaxation of a slab in our DFT code (90 atoms): 550 s on 16 vCPUs (Intel Xeon).", "rev-vdW-DF2 single point on a slab in our DFT code, with a search for lower electronic states, 5 runs (90 to 115 atoms): 33 to 2,634 s each on 16 vCPUs (AMD EPYC, Intel Xeon).", "r²SCAN+rVV10 single point on a slab in our DFT code, with a search for lower electronic states, 2 runs (90 to 115 atoms): 167 to 279 s each on 16 vCPUs (AMD EPYC, Intel Xeon).", "optB88-vdW single point on a slab in our DFT code, with a search for lower electronic states, 2 runs (90 to 115 atoms): 650 to 1,746 s each on 16 vCPUs (AMD EPYC, Intel Xeon).", "RPBE single point on a slab in our DFT code, with a search for lower electronic states, 2 runs (90 to 115 atoms): 1,398 to 1,441 s each on 16 vCPUs (AMD EPYC, Intel Xeon).", "searches for saddles and their ends with a learned potential, and not DFT (115 atoms): 14 s on one shared H100.", "rev-vdW-DF2 force constants of an adsorbate by finite differences in our DFT code, 5 runs (115 atoms): 1,587 to 3,477 s each on 16 vCPUs (AMD EPYC, Intel Xeon)."]}